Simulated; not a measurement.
{"formula": "BaSrGaGeN", "space_group": "P2_1/m", "property": "Seebeck coefficient against doping and temperature", "of": {"carriers": "electrons"}, "method": {"name": "Boltzmann equation at a constant relaxation time, on HSE06's bands with spin–orbit coupling, as our own script fitted them to its levels and r²SCAN's", "program": "The DFT code and BoltzTraP2 26.3.1", "known_error": "In our tests on five undoped semimetals at 300 K, it had the wrong sign in two, and missed the measured coefficients by 8 to 79 μV/K, while it gave another, Fe₂VAl, a false gap of about 1 eV. In later tests with the DFT code on ScAs and WSi₂, whose bands overlap by over 1 eV, it had the right signs, and missed their small coefficients by up to 7 μV/K. In our tests on 16 doped crystals with gaps under 1 eV in r²SCAN, it missed 66 measured coefficients by 20 μV/K in the median, and nine in ten by under 70."}, "notes": ["BoltzTraP2 interpolated the bands from 640 k-points that symmetry leaves distinct, and misses further points near the edges by about 2 meV.", "The undoped values hang on the gap, and the coefficient above all on the assumption that electrons and holes have the same relaxation time. At 300 K they hold only for a perfect crystal, since a real one's defects can outnumber so few carriers.", "Each mass is that of one parabolic band with as many electrons and the same conductivity or Seebeck coefficient. Those are of the electrons alone, and count the undoped crystal's own among them.", "The values without an axis are for grains of all orientations side by side. In so low a symmetry the axes are the conductivity's principal ones, which are found anew at each doping and temperature.", "While one sign of carrier conducts, the coefficient depends on how the relaxation time changes with energy, and not on its length. The second set of values has scattering in proportion to the density of states, which in doped crystals missed measurements by more, nearly always falling short, and sometimes had the wrong sign.", "The highest power factor is sought among the dopings of 10¹⁷ to 10²¹ per cm³ that give the coefficient the carriers' own sign, and leave the Fermi level within 0.5 eV of the gap.", "Doping only moves the Fermi level in the static crystal's bands, which is crude at 10²¹ per cm³. Phonon drag and polarons are left out, and whether the crystal can be so doped or so heated isn't calculated."], "caution": "Some of these results are doubtful; see the notes after them.", "values": {"net_doping_per_cm3": [1e+18, 1e+19, 1e+20, 1e+21], "seebeck_coefficient_microvolt_per_K": {"300 K": [-482, -288, -116, -27], "600 K": [37, -324, -188, -53], "900 K": [102, -33, -221, -79]}, "seebeck_coefficient_with_scattering_by_density_of_states_microvolt_per_K": {"300 K": [-433, -241, -80, -5], "600 K": [94, -265, -141, -13], "900 K": [141, 34, -164, -28]}, "seebeck_coefficient_by_axis_microvolt_per_K": {"best conducting": {"300 K": [-479, -284, -117, -31], "600 K": [221, -276, -191, -63], "900 K": [225, 116, -214, -96]}, "second": {"300 K": [-482, -289, -112, -20], "600 K": [-387, -362, -181, -37], "900 K": [-274, -322, -221, -54]}, "third": {"300 K": [-492, -296, -122, -30], "600 K": [-308, -369, -197, -57], "900 K": [-253, -281, -240, -79]}}, "conductivity_over_relaxation_time_1e18_per_ohm_m_s": {"300 K": [0.058, 0.58, 5.6, 44], "600 K": [0.26, 0.59, 5.3, 42], "900 K": [1.5, 1.5, 5.1, 40]}, "conductivity_over_relaxation_time_by_axis_1e18_per_ohm_m_s": {"best conducting": {"300 K": [0.075, 0.75, 7.2, 61], "600 K": [0.52, 0.8, 7.0, 60], "900 K": [3.4, 2.8, 6.9, 58]}, "second": {"300 K": [0.074, 0.73, 7.0, 47], "600 K": [0.17, 0.7, 6.5, 44], "900 K": [0.76, 1.1, 5.9, 40]}, "third": {"300 K": [0.025, 0.25, 2.6, 24], "600 K": [0.073, 0.26, 2.5, 23], "900 K": [0.37, 0.48, 2.5, 21]}}, "undoped_seebeck_coefficient_microvolt_per_K": {"300 K": 272, "600 K": 158, "900 K": 116}, "undoped_seebeck_coefficient_with_scattering_by_density_of_states_microvolt_per_K": {"300 K": 352, "600 K": 191, "900 K": 151}, "undoped_seebeck_coefficient_by_axis_microvolt_per_K": {"best conducting": {"300 K": 507, "600 K": 308, "900 K": 234}, "second": {"300 K": -471, "600 K": -312, "900 K": -262}, "third": {"300 K": -344, "600 K": -275, "900 K": -252}}, "undoped_conductivity_over_relaxation_time_1e18_per_ohm_m_s": {"300 K": 0.0028, "600 K": 0.27, "900 K": 1.5}, "undoped_conductivity_over_relaxation_time_by_axis_1e18_per_ohm_m_s": {"best conducting": {"300 K": 0.0064, "600 K": 0.61, "900 K": 3.5}, "second": {"300 K": 0.0015, "600 K": 0.14, "900 K": 0.74}, "third": {"300 K": 0.00063, "600 K": 0.062, "900 K": 0.35}}, "undoped_carriers_of_each_sign_per_cm3": {"300 K": 1.6e+16, "600 K": 1.6e+18, "900 K": 1e+19}, "fermi_level_above_the_conduction_band_bottom_eV": {"300 K": [-0.08, -0.02, 0.07, 0.35], "600 K": [-0.18, -0.09, 0.05, 0.33], "900 K": [-0.19, -0.16, 0.0, 0.32]}, "conductivity_mass_in_electron_masses": {"300 K": [0.49, 0.49, 0.5, 0.64], "600 K": [0.51, 0.51, 0.53, 0.67], "900 K": [0.55, 0.55, 0.56, 0.71]}, "seebeck_mass_in_electron_masses": {"300 K": [0.92, 0.92, 0.93, 0.9], "600 K": [0.93, 0.93, 0.93, 0.9], "900 K": [0.93, 0.93, 0.93, 0.91]}, "highest_power_factor_over_relaxation_time_1e10_W_per_m_K2_s": {"300 K": 7.6, "600 K": 20, "900 K": 33}, "doping_at_that_power_factor_per_cm3": {"300 K": 7e+19, "600 K": 2e+20, "900 K": 3e+20}, "seebeck_coefficient_at_that_power_factor_microvolt_per_K": {"300 K": -135, "600 K": -141, "900 K": -148}, "gap_of_these_bands_eV": 0.37}, "structure": {"cell": {"a": 7.057, "b": 4.111, "c": 9.007, "beta": 108.74}, "sites": [["Ba", "2e", 0.2078, 0.25, 0.4621], ["Sr", "2e", 0.1854, 0.25, 0.881], ["Ga", "2e", 0.5362, 0.25, 0.236], ["Ge", "2e", 0.6692, 0.25, 0.8103], ["N", "2e", 0.8179, 0.25, 0.3172]], "relaxed_in": "r²SCAN+rVV10", "starting_structure": "a calculated one from the Open Quantum Materials Database"}, "ground_state": {"method": "r²SCAN+rVV10", "program": "dft", "energy_above_hull_meV_per_atom": 19, "magnetic_order": "none"}, "notes_on_the_results": {"notes": ["The bands are r²SCAN's, corrected by a fit to HSE06's own levels at 39 k-points. Near the edges the fit misses a point that is left out of it by about 2 meV, on average.", "The bands have a gap of 0.37 eV, against a gap of 0.10 eV in r²SCAN with spin–orbit coupling. HSE06 was made self-consistent on a thin k-mesh, which can widen a narrow gap by about 0.05 eV.", "Within 0.3 eV of their bottom, the conduction bands have minima at a point near k = (0.5, 0.47, −0.5) (2 valleys). Here k is in the reciprocal axes of the conventional cell. Valleys with a barrier of under 15 meV between them count as one.", "The undoped crystal's own electrons and holes change the coefficient by 10 μV/K or more up to 10¹⁹ per cm³ at 600 K and up to 10²⁰ at 900 K, and the second set's often at heavier doping and lower temperature too. Those values, of which some even have their sign reversed, hang on the gap, and on giving electrons and holes the same relaxation time.", "The remaining notes are on the crystal's structure and ground state.", "In r²SCAN+rVV10, a gap as narrow as this crystal's is often half the real one, or less."]}, "run_times": {"this_property": ["r²SCAN single point, 2 runs (10 atoms): 8 s (36 k-points) and 18 s (144 k-points) on 4 vCPUs (AMD EPYC).", "r²SCAN single point with band energies (10 atoms, 96 k-points, bands at 155 k-points): 13 s on 16 vCPUs (AMD EPYC).", "r²SCAN single point with band energies, 2 runs (10 atoms, 96 k-points): 20 s (bands at 19 k-points) and 26 s (bands at 36 k-points) on 4 vCPUs (AMD EPYC).", "r²SCAN+SOC single point with band energies, 9 runs (10 atoms, 72 k-points): from 11 s (bands at 8 k-points) to 39 s (bands at 129 k-points) on 16 vCPUs (AMD EPYC), summing to 4.3 min.", "Gaussian-process model of a hybrid's correction to the bands, 3 runs: 2 s each on 4 vCPUs (AMD EPYC), summing to 6 s.", "HSE06+SOC single point with band energies, 2 runs (10 atoms, 18 k-points, light settings): 73 s (bands at 13 k-points) and 91 s (bands at 18 k-points) on 16 vCPUs (AMD EPYC).", "BoltzTraP2, band interpolation and Boltzmann transport (10 atoms, 6 bands, 640 irreducible k-points): 19 s on 4 vCPUs (AMD EPYC).", "BoltzTraP2, band interpolation and search for valleys (10 atoms, 6 bands, 640 irreducible k-points): 16 s on 4 vCPUs (AMD EPYC).", "Together these used 2.1 vCPU-hours."]}}